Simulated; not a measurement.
{"formula": "LuGaSe2", "space_group": "R-3m", "property": "spin–orbit splittings at the band edges", "method": {"name": "r²SCAN with spin–orbit coupling", "program": "dft", "known_error": "In our tests on 11 semiconductors with no atom heavier than tellurium, r²SCAN's split-off energies were typically 5% under the measured ones (in Carrier and Wei, arXiv:cond-mat/0403409), while its gaps are usually too narrow, and its spin splittings have had only one test against measurement (Sakano et al., arXiv:1205.3005)."}, "notes": ["The bands, and so the gap, were made self-consistent with spin–orbit coupling, with no atom moved.", "The crystal has an inversion, which with time reversal keeps every level twofold, so no band's spins are split.", "Coordinates of k are in the reciprocal axes of the conventional cell."], "caution": "The crystal's structure or ground state is in some doubt; see the notes after the results.", "structure": {"cell": {"a": 4.003, "c": 21.603}, "sites": [["Lu", "3a", 0, 0, 0], ["Ga", "3b", 0, 0, 0.5], ["Se", "6c", 0, 0, 0.2597]], "relaxed_in": "r²SCAN+rVV10", "starting_structure": "a calculated one from the Alexandria database"}, "values": {"r²SCAN_gap_without_the_coupling_eV": 0.62, "r²SCAN_gap_with_the_coupling_eV": 0.6, "valence_top_at": "zone-boundary point k = (0, 0, 1.5)", "conduction_bottom_at": "zone-boundary point k = (0, 0.5, 1)", "valence_spin_splitting_meV": 0, "valence_spin_splitting_coefficient_α_eV_Å": 0, "conduction_spin_splitting_meV": 0, "conduction_spin_splitting_coefficient_α_eV_Å": 0}, "ground_state": {"method": "r²SCAN+rVV10", "program": "dft", "energy_above_hull_meV_per_atom": 134, "magnetic_order": "none"}, "notes_on_the_results": {"notes": ["Without the coupling, neither edge is a threefold level that lies clear of the other bands, so no split-off energy is given.", "The remaining notes are on the crystal's structure and ground state.", "At its size, the gap in r²SCAN+rVV10 is typically 20 to 40% too narrow, by our tests, and can be under half the real one."]}, "run_times": {"this_property": ["r²SCAN single point, 2 runs (4 atoms): 5 s (108 k-points) and 11 s (400 k-points) on 4 vCPUs (Intel Xeon).", "r²SCAN single point with band energies, 3 runs (4 atoms, 256 k-points): from 9 s (bands at 40 k-points) to 10 s (bands at 12 k-points) on 4 vCPUs (Intel Xeon), summing to 29 s.", "r²SCAN+SOC single point with band energies (4 atoms, 196 k-points, with a search for the band edges over many further k-points): 6 s on 16 vCPUs (Intel Xeon).", "Together these used 4.6 vCPU-minutes."]}}